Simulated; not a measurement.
{"formula": "(O2)PdF5", "space_group": "P1", "property": "dielectric response", "method": {"name": "PBEsol perturbation theory, at 0 K", "program": "dft", "known_error": "In our tests of PBEsol on magnetic insulators, nearly all with a U, the electronic permittivity was typically 17% above the measured one (17 crystals, whose mean errors ran from 5 to 40%), and the static one typically 15% off, mostly too high, and at worst by about 43% (19, many measured at room temperature), but no tested crystal was made of layers or chains."}, "notes": ["HSE06, or a U, can also open a gap in a crystal that is really a metal, and an insulator's response then doesn't apply to it.", "The remaining notes are on the crystal's structure and ground state.", "r²SCAN+rVV10 can give a metal moments that are too large, or that the real one lacks, and can choose the wrong order."], "caution": "The crystal's structure or ground state is in some doubt; see the notes after the results.", "values": {"static_permittivity": null, "electronic_permittivity": null, "ionic_permittivity": null, "refractive_index": null, "principal_refractive_indices": null, "birefringence": null, "reflectance_below_the_gap": null, "electronic_polarisability_Å3_per_formula_unit": null, "static_permittivity_tensor": null, "electronic_permittivity_tensor": null, "born_charges_e": null, "infrared_active_frequencies_cm-1": null, "permittivity_that_each_adds": null, "other_optical_frequencies_cm-1": null, "highest_polar_longitudinal_frequency_cm-1": null}, "structure": {"cell": {"a": 3.874, "b": 4.838, "c": 6.399, "alpha": 69.34, "beta": 72.41, "gamma": 66.64}, "sites": [["Pd", "1a", 0, 0, 0], ["O", "1a", 0.2206, 0.5025, 0.4955], ["O", "1a", 0.5139, 0.5071, 0.4951], ["F", "1a", 0.1412, 0.5672, 0.1495], ["F", "1a", 0.1803, 0.9358, 0.7062], ["F", "1a", 0.495, -0.027, 0.0373], ["F", "1a", 0.8214, 0.0658, 0.2938], ["F", "1a", 0.8602, 0.4312, 0.8488]], "relaxed_in": "r²SCAN+rVV10", "starting_structure": "a calculated one from the Alexandria database"}, "ground_state": {"method": "r²SCAN+rVV10", "program": "dft", "energy_above_hull_meV_per_atom": 0, "magnetic_order": "ferromagnetic", "kind_of_order_is_decided_in_this_method": false}, "notes_on_the_results": {"notes": ["No permittivity is given. In r²SCAN+rVV10 the gap is under 0.3 eV, so the crystal was relaxed again in PBEsol. These results are for that crystal, and the structure that is given is the one from which it began. The new cell is 10.3% larger. In PBEsol the crystal has no gap, so it screens a steady field completely.", "The crystal has no gap in r²SCAN+rVV10, and a separate run found one of 1.56 eV in HSE06.", "The remaining notes are on the crystal's structure and ground state.", "The magnetic order is undecided, since the lowest states are too close to rank with confidence.", "The crystal's O₂ or O₃ groups have unpaired electrons, which r²SCAN+rVV10 spreads into a band. The superoxides of K, Rb and Cs are really insulators (Kováčik et al., 2012, arXiv:1206.1423), and this crystal may well be one too."]}, "run_times": {"this_property": ["PBEsol single point (8 atoms, 90 k-points, spin-polarised): 11 s on 4 vCPUs (AMD EPYC).", "PBEsol relaxation, 3 runs (8 atoms, spin-polarised): from 23 s (385 k-points, 5 steps) to 72 s (880 k-points, 10 steps) on 16 vCPUs (AMD EPYC), summing to 2.4 min.", "PBEsol single point with band energies (8 atoms, 880 k-points, bands at 1,014 k-points, spin-polarised): 35 s on 16 vCPUs (AMD EPYC).", "Together these used 49 vCPU-minutes."]}}